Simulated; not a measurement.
{"formula": "ScTi2W", "space_group": "P4/mmm", "property": "magnetic ordering temperature, exchange couplings and magnons", "method": {"name": "r²SCAN linear response, with a classical Monte Carlo", "program": "The DFT code and UppASD 6.0.2"}, "notes": ["The spins are turned slightly, with all the electrons free to relax, and the energy is mapped on E = −Σ J e·e over pairs of unit vectors, so a positive J favours parallel spins.", "The Curie–Weiss temperature is much rougher than an ordering temperature, and can have the wrong sign where couplings compete.", "A coupling's neighbours are the number of such pairs that an atom of its first site has, on average.", "The values leave out spin–orbit coupling.", "The remaining notes are on the crystal's structure and ground state.", "r²SCAN can give a metal moments that are too large, or that the real one lacks, and can choose the wrong order."], "caution": "Some of these results are doubtful; see the notes after them.", "values": {"curie_temperature_K": 225, "mean_field_temperature_K": 382, "curie_weiss_temperature_K": 361, "model_keeps_the_order": true, "magnon_bandwidth_meV": 641, "mean_spins_with_what_they_induce_μB": {"Sc": 0.83, "Ti": 0.36}, "chief_couplings": [{"pair": "Ti–Ti", "distance_Å": 2.83, "neighbours": 1, "J_meV": -11.6}, {"pair": "Ti–Ti", "distance_Å": 3.27, "neighbours": 4, "J_meV": -0.5}, {"pair": "Ti–Ti", "distance_Å": 4.1, "neighbours": 1, "J_meV": -6.4}, {"pair": "Ti–Ti", "distance_Å": 4.33, "neighbours": 4, "J_meV": 2.8}, {"pair": "Ti–Ti", "distance_Å": 4.63, "neighbours": 4, "J_meV": 3.5}, {"pair": "Sc–Ti", "distance_Å": 3.09, "neighbours": 8, "J_meV": 8.5}, {"pair": "Sc–Ti", "distance_Å": 5.56, "neighbours": 16, "J_meV": 1.0}, {"pair": "Sc–Sc", "distance_Å": 3.27, "neighbours": 4, "J_meV": 19.9}, {"pair": "Sc–Sc", "distance_Å": 4.63, "neighbours": 4, "J_meV": -4.6}]}, "structure": {"cell": {"a": 3.272, "c": 6.932}, "sites": [["Sc", "1a", 0, 0, 0], ["Ti", "2h", 0.5, 0.5, 0.2957], ["W", "1b", 0, 0, 0.5]], "relaxed_in": "r²SCAN", "starting_structure": "a calculated one from the Alexandria database"}, "ground_state": {"method": "r²SCAN", "program": "dft", "energy_above_hull_meV_per_atom": 114, "magnetic_order": "ferromagnetic", "kind_of_order_is_decided_in_this_method": false}, "notes_on_the_results": {"notes": ["In this calculation it is a metal. The moment on W (0.15 μB) counts as induced, and not as a spin. Induced moments are by Hirshfeld's partitioning.", "All of one atom's couplings add up to: Sc +144, Ti +39.7 meV. The model fades them out between 12 and 24 Å, and each sum is of the faded ones, though the chief couplings are given whole.", "In the model this order is stable against every small turn, so no spiral, canting or other order lies lower.", "Moments this small change their size as they turn, which the model leaves out, so the temperatures may be wrong by a factor of two or more. Couplings that oppose this order cancel 41% of those that favour it. The Monte Carlo's figure is sensitive to errors in that share.", "The magnons are from linear spin-wave theory without anisotropy, and the stiffness D of ħω = Dq² is 428 meV Å², the geometric mean of three principal values that run from 200 to 630. That is an exchange stiffness A of 3.6 pJ/m. But the long waves depend too much on distant couplings for that to be given as a value. The higher magnons would be broadened by the electrons' spin flips. The model holds these small moments at a fixed size, so its magnons may be far off.", "The response is on a k-mesh of 1,152 points, with a smearing of 0.1 eV.", "A metal's distant couplings converge slowly. In our test on 142 metals of up to 16 atoms, by the force theorem, a k-mesh 1.5 times as fine, with the couplings faded out by 36 Å, changed the mean-field temperature by a median 1%. It changed those stiffnesses and magnon speeds that we would give as values by a median 3%, and one in ten by over 14%, and it reversed the order's stability against small turns in 9 of the metals.", "The remaining notes are on the crystal's structure and ground state.", "The magnetic order is undecided, since the lowest states are too close to rank with confidence."]}, "run_times": {"this_property": ["r²SCAN single point (4 atoms, 192 k-points, spin-polarised, light settings): 7 s on 4 vCPUs (Intel Xeon).", "r²SCAN single point with exchange couplings (4 atoms, 1,152 k-points, spin-polarised): 24 min on 4 vCPUs (Intel Xeon).", "UppASD, classical Heisenberg Monte Carlo temperature scan with the model's ground state and spin waves (3 spins and 3,500 couplings per cell, supercells of some thousands of spins): 10 min on 4 vCPUs (AMD EPYC).", "Together these used 2.3 vCPU-hours."]}}